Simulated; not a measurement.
{"formula": "SiO2", "space_group": "C2/c", "property": "point defect", "of": {"defect": "interstitial H"}, "method": {"name": "r²SCAN supercell at one k-point, searched from several starting structures in PBEsol, corrected for its size, and set against HSE06's band edges", "program": "VASP 6.6.1, with our DFT code for the band edges and the permittivity, and pydefect 0.10.1 for the correction", "known_error": "Hydrogen's levels were 0.07 eV from measured ones on average in eight semiconductors, though in wide gaps it came out deep where a shallow state is also seen; formation energies were 0.5 eV off for Schottky and Frenkel pairs, nearly all in halides, and a like calculation of neutral oxygen vacancies was 0.8 eV off."}, "notes": ["Charges from +1 to −1 were calculated, in a supercell of 72 atoms whose images lie 9.7 Å apart. There, at one mean-value k-point, away from Γ, VASP relaxed twelve defect structures with PBEsol, and then, with r²SCAN, the best at each charge that the defect held. A relaxation stops, often at its first step in the second functional, once it is predicted to gain under 4 meV more in the first or 8 meV in the second, and that gain is counted. One that runs out of steps may have up to 50 meV left. The size correction (after Kumagai and Oba) uses a static permittivity of 4.2 to 4.6 by axis.", "Only its likeliest places were calculated, so a lower one may have been missed. Only the nearest neighbours are listed, so longer bonds may be left out. HSE06 often makes so wide a gap too narrow, by a few tenths of an eV or, in the widest, by over 2 eV, so levels may lie further from one edge or both than is given, and one just inside the true gap may be missed. The edges' error also passes into the formation energies of charged states, and of those with a shallow or localised carrier.", "The remaining notes are on the crystal's structure and ground state.", "The gap in r²SCAN is typically 20 to 30% too narrow, by our tests."], "caution": "Some of these results are doubtful; see the notes after them.", "values": {"host_band_gap_eV": 7.77, "stable_charges": [1, -1], "transition_levels": [{"charges": "+1/-1", "above_valence_band_eV": 5.03, "below_conduction_band_eV": 2.74}], "formation_energy_with_fermi_level_at_valence_band_top_eV": {"+1": -2.06, "0": 3.48, "-1": 7.99}, "formation_energy_with_fermi_level_in_mid_gap_eV": 1.82, "growth_for_these_energies": {"favours_the_defect": "most", "chemical_potentials_from_elements_at_0_K_eV": {"H": -0.71}, "in_equilibrium_with": ["H₂ gas at 1000 K and 1 bar"]}}, "structure": {"cell": {"a": 13.786, "b": 4.867, "c": 8.708, "beta": 128.84}, "sites": [["Si", "4e", 0, 0.0317, 0.25], ["Si", "8f", 0.1666, 0.2518, 0.1533], ["O", "8f", 0.0638, 0.2249, 0.1853], ["O", "8f", 0.1059, 0.1607, 0.9315], ["O", "8f", 0.2121, 0.4331, 0.6867]], "relaxed_in": "r²SCAN", "starting_structure": "a measured one from the Crystallography Open Database"}, "ground_state": {"method": "r²SCAN", "program": "our DFT code", "energy_above_hull_meV_per_atom": 0, "magnetic_order": "none"}, "notes_on_the_results": {"notes": ["Aligned by the mean electrostatic potential, HSE06's valence-band top lies 0.88 eV below r²SCAN's, and its conduction-band bottom 0.30 eV above r²SCAN's, whose gap is 6.60 eV with the supercell's settings. Unless it is said below, a deep level stays put while those edges move, so its depth changes by that edge's shift.", "The level (+1/−1) takes more than one electron at once (negative U), and there the charge 0 lies 0.52 eV higher.", "At a charge of +1, it has 1 O at 1.04 Å. At a charge of −1, it has 2 Si at 1.68 to 1.74 Å.", "H₂ is taken as no richer than at 1000 K and 1 bar, and all else is at 0 K. Steam and hydrogen's other gaseous compounds are counted only as solids at 0 K, so in a crystal that hydrogen reduces easily the true formation energy is higher. With the Fermi level less than 2.06 eV above the valence-band top its energy is below zero, so it would form until it had pushed the Fermi level back.", "Another form of this crystal is 2 meV per atom lower, so this one may be unstable to a distortion that this supercell can't hold."]}, "run_times": {"this_property": ["Our DFT code, r²SCAN single point (18 atoms, 45 k-points): 8 s on 4 vCPUs (AMD EPYC).", "Our DFT code, HSE06 single point with band energies (18 atoms, 30 k-points, bands at 1 k-point): 49 s on 16 vCPUs (AMD EPYC).", "Our DFT code, r²SCAN single point with band energies (18 atoms, 108 k-points, bands at 4 k-points): 11 s on 4 vCPUs (AMD EPYC).", "Our DFT code, r²SCAN DFPT Γ-point phonons, permittivity and Born charges with their ground state (18 atoms, 45 k-points, further k-points of its own for the field's response): 22 s on 16 vCPUs (AMD EPYC).", "pydefect, finite-size charge corrections, 12 runs: 2 s each on 4 vCPUs (Intel Xeon), summing to 24 s.", "Its runs, timed or not, include those on the perfect crystal, and any on an element, but not those behind its hull of competing phases."]}}